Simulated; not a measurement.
{"formula": "Mn2HfWO8", "space_group": "Cmmm", "property": "effective masses", "method": {"name": "r²SCAN+U without spin–orbit coupling or phonons, as the bare bands' conductivity masses, averaged over each edge's carriers at 300 K", "program": "The DFT code and BoltzTraP2 26.3.1", "known_error": "We have no test on magnets, whose masses depend strongly on the functional and the U."}, "notes": ["A carrier's mass is the harmonic mean over directions.", "The distance to the next band is the least at one k-point, among the states within 0.1 eV of the edge.", "The masses are averaged over magnetic domains.", "The moments are held in their order, which a real crystal may have lost at 300 K. Another order, even of nearly the same energy, can halve or double a heavy mass.", "These masses can depend strongly on the U, and with the same U two codes differed by a quarter in one of our tests. Real carriers in such a crystal may hop as small polarons, which are left out.", "The remaining notes are on the crystal's structure and ground state.", "In our tests on oxides, the gap in r²SCAN with a U missed measured ones by 0.5 eV on average, and was about as often too wide as too narrow.", "r²SCAN+U can choose the wrong magnetic order, or give one to a crystal that really has none."], "caution": "Some of these results are doubtful; see the notes after them.", "values": {"electron_mass_mₑ": 1.3, "electron_masses_by_direction_mₑ": {"along a": 0.51, "along c": 3.3, "along b": 20}, "electron_density_of_states_mass_mₑ": 2.8, "effective_density_of_conduction_states_at_300_K_per_cm3": 1.2e+20, "distance_to_the_next_conduction_band_of_its_spin_eV": 0.62, "hole_mass_mₑ": 1.5, "hole_masses_by_direction_mₑ": {"along b": 0.64, "along a": 4.5, "along c": 4.7}, "hole_density_of_states_mass_mₑ": 2.1, "effective_density_of_valence_states_at_300_K_per_cm3": 7.6e+19, "distance_to_the_next_valence_band_of_its_spin_eV": 0.46}, "structure": {"cell": {"a": 6.509, "b": 7.029, "c": 6.022}, "sites": [["Mn", "4k", 0, 0, 0.2491], ["Hf", "2b", 0.5, 0, 0], ["W", "2c", 0.5, 0, 0.5], ["O", "4g", 0.1848, 0, 0], ["O", "4h", 0.1973, 0, 0.5], ["O", "8n", 0, 0.3162, 0.2687]], "relaxed_in": "r²SCAN+U (U = 1.7 eV on Mn and 3 eV on W)", "starting_structure": "a calculated one from the Alexandria database"}, "ground_state": {"method": "r²SCAN+U", "program": "dft", "energy_above_hull_meV_per_atom": 52, "magnetic_order": "antiferromagnetic"}, "notes_on_the_results": {"notes": ["The gap of these bands, 1.35 eV, is well under HSE06's, 2.68, but HSE06 can overstate the gaps of such compounds, so either may be the nearer.", "The magnetic cell is twice as large as the crystal's primitive cell. That folds the bands, so the next band can be the same one, brought from another wavevector."]}, "run_times": {"this_property": ["r²SCAN+U single point with band energies, 6 runs (24 atoms, 144 k-points, spin-polarised): from 28 s (bands at 26 k-points) to 71 s (bands at 320 k-points) on 16 vCPUs (AMD EPYC), summing to 5.5 min.", "BoltzTraP2, band interpolation and Boltzmann transport (24 atoms, 8 bands, 598 irreducible k-points): 40 s on 4 vCPUs (AMD EPYC).", "Together these used 91 vCPU-minutes."]}}